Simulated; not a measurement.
{"step": "PH3* → PH2* + H*", "face": "CsCl-type RuSi(110)", "about": "Part of a network of reactions for the thermal atomic layer deposition of RuSi on itself. The slab was cut from the crystal at rev-vdW-DF2's lattice (a = 2.931 Å), and is 6.3 Å thick, with its lowest 50% of atoms held and Ru and Si outermost. In rev-vdW-DF2 it had the lowest surface energy of 8 endings of 5 low-index faces that aren't polar, each in its smallest cell, at chemical potentials midway between those of the film's equilibria with its two neighbouring solids. In rev-vdW-DF2's tests of this slab with Cl, CO and an adatom, a finer k-mesh than the energies' moved an energy of adsorption by up to 0.03 eV (1.5%), a wider cell (where the site was the same) by 0.02 eV (1.1%), and more held layers by 0.04 eV (2.2%), where the percentages are of those energies' mean size. The film is taken to be this form of the crystal, though it may grow in another, or be amorphous.", "method": "Plane-wave PAW DFT in our DFT code. rev-vdW-DF2 made the structures and vibrations, from starts that learned potentials proposed, and r²SCAN+rVV10, optB88-vdW and RPBE are single points on those structures. optB88-vdW is close kin to rev-vdW-DF2, so their agreement shows little, and RPBE has no dispersion, so it binds large fragments too weakly. A star marks what is adsorbed. Each fragment is alone in its cell on a clean face, where a film that grows is crowded and rough. Energies are electronic, with no zero-point energy unless they say so. The slab is Ru32Si32, with its lowest 32 atoms held, in a cell of 0.97 nm² by 22.5 Å, with a dipole correction. Its k-mesh is 2×2 shifted for structures and 3×3 for energies, which are extrapolated from a Gaussian smearing of 0.2 eV. Each energy had a search for lower electronic states. rev-vdW-DF2's also tested for a magnet, and the other methods have spin only where it found one. Wavenumbers are with the slab held still, so by the reduced mass the stretch of a bond to one of its atoms is too low, by up to about half where that atom is much the lighter. Reactants and products are each at their lowest found, and apart, from runs that aren't among those timed here. Free molecules and solids were relaxed in rev-vdW-DF2 too, in cells and meshes of their own, and each method has one cutoff for them and the slab. Atoms count as bonded within 1.22 times the sum of their covalent radii plus 0.1 Å, and hollows of different stacking aren't told apart.", "search": "The learned potential PET-MAD began 18 scans and 40 guesses with the bonds half made, and refined the lowest, which it also tried at 24 other places. Another learned potential climbed from 32 copies of the lowest tops. DFT tried 2 of the lowest paths, and a lower one may exist. Moves between sites and conformers are taken to be faster than the step. One calculator jumped between all these structures, which is the likely cause of any warning on its trajectory's energy.", "known_errors": ["Against 15 barriers of small molecules on Ru, Rh, Ir and NiAl, derived from measurements (three are those of functionals that match molecular beams, one of them RPBE), the mean absolute error was 0.41 eV (46% of the mean size) in rev-vdW-DF2, 0.50 (55%) in r²SCAN+rVV10, 0.35 (39%) in optB88-vdW and 0.16 (18%) in RPBE. On average rev-vdW-DF2 put the 7 from the gas 0.56 eV (77%) too low, the 5 splittings on the surface 0.29 eV (31%) too low and the 3 recombinations 0.28 eV (22%) too high. In rev-vdW-DF2, 29 differences between them of over 0.2 eV (0.87 on average) were 58% off, and 86% had the right sign. So rev-vdW-DF2 missed our pass mark (0.2 eV and 25%, with differences under 50% off and 85% right in sign). RPBE met it. Trends between faces are barely tested. No measured case had a halogen, a precursor or a large ligand, or was on Mo or a silicide.", "A random 162 steps were searched again on PET-MAD alone, about three times as hard and from another seed. In rev-vdW-DF2 its top was over 0.1 eV lower (about 14% of a typical barrier) in 24, and that much higher in 11. Only 10 of the lower ones were converged saddles that lead to the products, and those were at most 0.5 eV lower.", "As a test of the program alone, VASP made r²SCAN+rVV10 single points on the same structures for 1099 steps of smaller fragments without spin. Its barriers differed from our DFT code's by a mean 0.004 eV (0.6% of their mean size), and by at most 0.03."], "outcome": "The top is a saddle that was converged on DFT's forces, with a negative curvature along its mode. DFT relaxations from its two sides gave the structures before and after it. Those could stop at 0.05 eV/Å, so either may be a shelf and no true minimum. The saddle's mode hardly changes the reacting P–H distance, so it's mainly another motion, such as a turn, a slide or an approach to the slab.", "top_above_the_reactants_eV": {"rev-vdW-DF2": 0.28, "r²SCAN+rVV10": 0.25, "optB88-vdW": 0.34, "RPBE": 0.36, "range": "0.11 eV, 36% of their mean size (0.09 eV without RPBE)"}, "top_above_the_free_molecule_eV": {"rev-vdW-DF2": -1.19, "r²SCAN+rVV10": -1.37, "optB88-vdW": -1.07, "RPBE": -0.56, "range": "0.81 eV, 77% of their mean size (0.30 eV without RPBE)", "signs": "agree"}, "reaction_energy_eV": {"rev-vdW-DF2": -0.16, "r²SCAN+rVV10": -0.16, "optB88-vdW": -0.07, "RPBE": -0.03, "range": "0.13 eV, 124% of their mean size (0.09 eV without RPBE)", "signs": "too near zero to tell"}, "rates": {"about": "By transition-state theory, at kT/h over the highest in free energy of the top and the two sides, with no tunnelling, diffusion or count of equivalent paths. Where two fragments meet, a constant is per site, and is to be multiplied by both coverages. The adsorbate's atoms vibrate harmonically on a rigid slab, with imaginary modes and those under 50 cm⁻¹ raised to that, which understates the entropy of what is loosely bound.", "°C": [200, 300, 400], "forward": {"rev-vdW-DF2_zero_point_change_to_the_top_eV": -0.03, "rev-vdW-DF2_prefactor_over_the_top_at_300_°C_per_s": "5.2e+11", "log10_rate_constant_per_s": {"rev-vdW-DF2": [9.1, 9.6, 9.9], "r²SCAN+rVV10": [9.4, 9.8, 10.1], "optB88-vdW": [8.4, 9.0, 9.4], "RPBE": [8.2, 8.8, 9.3], "range": [1.2, 1.0, 0.8], "range_without_RPBE": [1.0, 0.8, 0.7]}}, "backward": {"rev-vdW-DF2_zero_point_change_to_the_top_eV": 0.05, "rev-vdW-DF2_prefactor_over_the_top_at_300_°C_per_s": "3.3e+12", "log10_rate_constant_per_s": {"rev-vdW-DF2": [7.4, 8.3, 8.9], "r²SCAN+rVV10": [7.7, 8.5, 9.1], "optB88-vdW": [7.7, 8.5, 9.1], "RPBE": [7.9, 8.7, 9.2], "range": [0.5, 0.4, 0.3], "range_without_RPBE": [0.3, 0.2, 0.2]}}, "from_the_gas": {"about": "Of an ideal gas that is trapped at every collision, and then either leaves or takes this step, on 15 sites a nm².", "collisions_per_site_and_s_at_10_Pa": [14000.0, 13000.0, 12000.0], "log10_chance_per_collision": {"rev-vdW-DF2": [0.0, 0.0, 0.0], "r²SCAN+rVV10": [0.0, 0.0, 0.0], "optB88-vdW": [0.0, 0.0, 0.0], "RPBE": [0.0, -0.1, -0.3], "range": [0.0, 0.1, 0.3], "range_without_RPBE": [0.0, 0.0, 0.0]}}}, "in_rev-vdW-DF2": {"apart": {"PH3*": "P to 1 Ru", "H*": "H to 1 Ru", "PH2*": "P to 2 Ru"}, "along_the_path": {"before": {"eV_against_the_top_on_the_structures_mesh": -0.26, "parting_P1–H2_Å": 1.42, "bonded": "P to 1 Ru"}, "top": {"eV_against_the_top_on_the_structures_mesh": 0.0, "parting_P1–H2_Å": 1.48, "bonded": "P to 2 Ru"}, "after": {"eV_against_the_top_on_the_structures_mesh": -0.19, "parting_P1–H2_Å": 2.39, "bonded": "P to 2 Ru; H to 1 Ru"}}, "at_the_top": {"bonds_to_the_slab_Å": {"P1–Ru(s)": [2.3, 2.85]}, "own_bonds_Å": {"P1–H2": 1.48, "P1–H3": 1.43, "P1–H4": 1.43}, "bader_charge_e": 0.1, "bader_charges_e": {"P1": 1.37, "H2": -0.39, "H3": -0.44, "H4": -0.44}, "work_function_eV": {"clean": 5.14, "with_it": 4.48}, "d_band_centre_of_the_bonded_atoms_when_clean_eV": -1.33, "largest_move_of_a_slab_atom_Å": 0.14, "wavenumbers_cm-1": "68i 104 283 307 483 528 966 1000 1067 1889 2292 2305", "structure_Å": "P1 0.00 0.00 2.05; H2 0.85 1.21 1.98; H3 -0.94 0.56 2.96; H4 0.84 -0.70 2.96; Ru(s) -0.57 -0.80 -0.03; Ru(s) 1.09 1.55 -0.09"}}, "notes": ["No barrier was sought between the gas and its adsorbed state."], "run_times": ["a search for a fragment's poses with the learned potential PET-MAD (68 atoms): 117 s on 16 vCPUs (AMD EPYC).", "a search for a step's saddles with the learned potential PET-MAD (68 atoms): 683 s on 16 vCPUs (Intel Xeon).", "rev-vdW-DF2 search for a saddle and its ends in our DFT code, with the learned potential PET-MAD choosing the steps, 2 runs (68 atoms): 239 to 663 s each on 16 vCPUs (AMD EPYC, Intel Xeon).", "rev-vdW-DF2 relaxation of a slab in our DFT code (64 atoms): 22 s on 16 vCPUs (AMD EPYC).", "rev-vdW-DF2 single point on a slab in our DFT code, with a search for lower electronic states, 3 runs (64 to 68 atoms): 13 to 162 s each on 16 vCPUs (AMD EPYC).", "r²SCAN+rVV10 single point on a slab in our DFT code, with a search for lower electronic states, 2 runs (64 to 68 atoms): 57 to 326 s each on 16 vCPUs (AMD EPYC, Intel Xeon).", "optB88-vdW single point on a slab in our DFT code, with a search for lower electronic states, 2 runs (64 to 68 atoms): 25 to 41 s each on 16 vCPUs (AMD EPYC, Intel Xeon).", "RPBE single point on a slab in our DFT code, with a search for lower electronic states, 2 runs (64 to 68 atoms): 15 to 23 s each on 16 vCPUs (AMD EPYC).", "searches for saddles and their ends with a learned potential, and not DFT (68 atoms): 22 s on one shared H100.", "rev-vdW-DF2 force constants of an adsorbate by finite differences in our DFT code (68 atoms): 562 s on 16 vCPUs (Intel Xeon)."]}